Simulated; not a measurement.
{"formula": "Ti3Ni2RhGa3", "space_group": "P-62m", "property": "magnetic moments under pressure", "method": {"name": "r²SCAN, from cells of slightly less and more volume with the shape and atoms relaxed, at 0 K", "program": "dft", "known_error": "In our tests of r²SCAN on three strongly magnetic metals, the net moment's fall with pressure was within 12% of the measured one in two of them, but three times too small in YFe₂, and in 29 crystals whose d ln m/d ln V was 1 or more, another meta-GGA found no magnetic order in half, and typically differed by a factor of two in the rest."}, "caution": "The crystal's structure or ground state is in some doubt; see the notes after the results.", "values": {"log_moment_slope_with_log_volume": -0.91, "hydrostatic_bulk_modulus_GPa": 163}, "structure": {"cell": {"a": 7.042, "c": 2.939}, "sites": [["Ti", "3f", 0.3776, 0, 0], ["Ni", "2d", "1/3", "2/3", 0.5], ["Rh", "1a", 0, 0, 0], ["Ga", "3g", 0.7015, 0, 0.5]], "relaxed_in": "r²SCAN", "starting_structure": "a calculated one from the Open Quantum Materials Database"}, "ground_state": {"method": "r²SCAN", "program": "dft", "energy_above_hull_meV_per_atom": 26, "magnetic_order": "ferromagnetic"}, "notes_on_the_results": {"notes": ["With 2% less and more volume (steps of 0.02 in ln V), and the shape and atoms relaxed, in the same magnetic order, the pressure changes by +3.41 and −3.12 GPa, which is a bulk modulus of 163 GPa. Each 1% of volume changes a by 0.24% and c by 0.52%.", "The integral of the spin density's size, which is 0.19 μB per atom, changes by +1.82% when squeezed and by −1.83% when stretched, so d ln m/d ln V is −0.91. The net moment changes by +0.038 and −0.038 μB per formula unit.", "The remaining notes are on the crystal's structure and ground state.", "DFT often gives a metal weak moments that the real one lacks, so this one's may not be real."]}, "run_times": {"this_property": ["r²SCAN relaxation in a fixed cell, 5 runs (9 atoms, 833 k-points, spin-polarised): from 19 s (1 step) to 59 s (4 steps) on 16 vCPUs, summing to 2.7 min."]}}